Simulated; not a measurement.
{"formula": "CsPbCuS2", "space_group": "P2/c", "property": "refractive index and optical absorption", "method": {"name": "r²SCAN+rVV10 by independent particles, moved to HSE06's gap, without excitons, local fields, phonons or spin–orbit coupling", "program": "dft", "known_error": "In our tests on 54 crystals with direct gaps over 1.2 eV, it missed the refractive index measured below the gap by 3% on average, while Abbe numbers were about a quarter too high, and absorption near the edge was often only half the measured."}, "notes": ["If p, d or f levels of Pb form a band edge, spin–orbit coupling mixes them, which can brighten a weak or forbidden transition, though not one that parity forbids, and can shrink the spread between polarisations.", "The onsets share the error of HSE06's gap. In our tests on 56 compounds of Tl, Pb or Bi, HSE06 without spin–orbit coupling missed the measured gap by 0.5 eV on average, and was usually too wide.", "Coordinates of k are in the reciprocal axes of the conventional cell.", "The remaining notes are on the crystal's structure and ground state.", "r²SCAN+rVV10 puts Cu's and Ag's filled d levels too high, so such a compound's gap is typically 0.6 to 1.1 eV too narrow, and can close.", "With spin–orbit coupling a gap in r²SCAN+rVV10 is usually too narrow, so it needn't be nearer the real one than the gap without."], "caution": "Some of these results are doubtful; see the notes after them.", "values": {"refractive_index_at_long_wavelengths": 2.45, "electronic_permittivity": 6.01, "refractive_index_at_589_nm": 2.75, "refractive_index_at_589_nm_by_polarisation": {"perpendicular to the bc plane": 2.42, "along b": 2.89, "along c": 2.91}, "birefringence_at_long_wavelengths": 0.293, "birefringence_at_589_nm": 0.493, "abbe_number": null, "onset_of_direct_absorption_at_1_per_μm_eV": 2.44, "onset_above_band_gap_eV": 0.78, "onset_of_direct_absorption_at_10_per_μm_eV": 2.8, "direct_absorption_at_589_nm_per_μm": 0.26, "efficiency_of_an_ideal_solar_cell_0.5_μm_thick_by_direct_absorption_percent": 11.9}, "structure": {"cell": {"a": 8.075, "b": 5.059, "c": 8.001, "beta": 110.31}, "sites": [["Cs", "2e", 0, 0.2591, 0.25], ["Pb", "2f", 0.5, 0.9111, 0.25], ["Cu", "2b", 0.5, 0.5, 0], ["S", "4g", 0.2862, 0.249, 0.9989]], "relaxed_in": "r²SCAN+rVV10", "starting_structure": "a calculated one from the Alexandria database"}, "ground_state": {"method": "r²SCAN+rVV10", "program": "dft", "energy_above_hull_meV_per_atom": 59, "magnetic_order": "none"}, "notes_on_the_results": {"notes": ["Every transition is moved up by 0.57 eV, which makes the least direct gap 1.76 eV, as in HSE06. The band gap in HSE06 is 1.66 eV, and without phonons nothing is absorbed between the two.", "The transition across r²SCAN+rVV10's least direct gap, at the zone-boundary point k = (0.5, 0, 0), is weak: its Kane energy 2|p|²/m is 0.04 eV, as a mean over polarisations. The first transition at that point whose mean Kane energy is 1 eV or more lies 0.73 eV higher.", "Direct absorption that is under 1 per μm, but can still matter in a thick piece, begins at the least direct gap of 1.76 eV.", "Some polarisation reaches 1 per μm at 2.39 eV, and at 2.64 eV all of them do, a spread of 0.26 eV. The first polarisation lies at 12° from c and the last perpendicular to the bc plane, 80° apart.", "Up to 9 eV, the mean ε₂, smoothed by 0.1 eV, has peaks of 8.7 at 3.7 eV and 6.6 at 6.2 eV.", "Light of 589 nm lies above the direct gap, so the index there is the real part of a complex one, which we haven't tested and which can change fast with the wavelength. The mean index rises by 0.3960 from 656 to 486 nm, for an Abbe number of 4.4, which doesn't count, since the crystal absorbs at or near those wavelengths.", "Sunlight (AM1.5G) offers 23.8 mA/cm² above the band gap of 1.66 eV, of which a film 500 nm thick on a mirror, with no reflection at its front, absorbs 9.7 by direct transitions. With only the radiative loss of a perfect absorber with that gap, a film's efficiency would be 11.9%.", "Spin–orbit coupling, which is left out, narrows the least direct gap by 0.25 eV, and may move the onsets by as much. The absorption at 589 nm could then be much stronger."]}, "run_times": {"this_property": ["HSE06 single point with band energies (10 atoms, 54 k-points, bands at 4 k-points): 22 s on 16 vCPUs (Intel Xeon).", "r²SCAN+rVV10 single point with independent-particle optics (10 atoms, 54 k-points, 108 bands, k·p interpolation between the k-points): 82 s on 4 vCPUs (Intel Xeon).", "r²SCAN+rVV10 single point with independent-particle optics (10 atoms, 54 k-points, 1 k-point for the optics, 17 empty bands): 57 s on 4 vCPUs (Intel Xeon).", "Together these used 15 vCPU-minutes."]}}